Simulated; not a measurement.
{"formula": "Ta3SBr4Cl3", "space_group": "P3m1", "property": "relaxed structure and formation energy", "method": {"name": "r²SCAN+rVV10", "program": "dft", "known_error": "On layered crystals in our tests, it missed measured formation enthalpies by 0.08 eV per atom and volumes by 1.9% on average. Its competing phases and elements may have used any of our builds. Put on one zero, their energies agreed within 0.13 meV per atom in nine of ten, but about one magnetic run in fifty ended in another state."}, "notes": ["A learned potential took the relaxation's first steps, and DFT finished it. No distortion of lower symmetry was looked for, except any that an order of spins or orbitals brings, so the crystal may be unstable against one.", "The values with spin–orbit coupling rest on a further run, with no atom moved. All the others leave it out.", "The hull is built from a list of measured and predicted phases of these elements, in the same method. Most of those were relaxed by a learned potential and then loosely by DFT, which in a few left the potential's cell as it was.", "In our tests the cohesive energies of 22 transition metals missed by 0.4 eV per atom on average, and a compound carries its elements' errors in proportion.", "A label such as Br1 counts that element's sites, in the structure's order.", "The formation energy is relative to bcc Ta, orthorhombic S₈, solid Br₂ and Cl₂ molecules.", "Our list of phases has no other structure of this formula, so none was compared.", "The gap of a halide in r²SCAN+rVV10 is typically 25 to 35% too narrow, by our tests."], "values": {"formation_energy_eV_per_atom": -1.306, "energy_above_hull_meV_per_atom": 0, "cohesive_energy_eV_per_atom": 4.76, "band_gap_eV": 1.1, "gap_is_direct": true, "least_direct_gap_eV": 1.1, "density_g_per_cm3": 6.35, "volume_Å3_per_atom": 23.79, "magnetic_order": "none", "formation_energy_with_spin_orbit_eV_per_atom": -1.299, "band_gap_with_spin_orbit_eV": 1.11, "least_direct_gap_with_spin_orbit_eV": 1.11, "dimensions_of_bonding": 2, "is_polar": true, "nearest_neighbours_Å": {"Ta–S": 2.39, "Ta–Cl": 2.41, "Ta–Br": 2.67}, "neighbours": {"Ta": "1 S at 2.39 Å, 2 Cl at 2.41 Å, 3 Br (2 at 2.67 and 1 at 2.81 Å) and 2 Ta at 2.81 Å [TaSCl₂Br₃ octahedron, angles 80 to 107°]", "S": "3 Ta at 2.39 Å", "Br1": "3 Ta at 2.81 Å", "Br2": "2 Ta at 2.67 Å (103° apart)", "Cl": "2 Ta at 2.41 Å (71° apart)"}, "lowest_mixture_of_other_formulas": [{"formula": "Ta3SBr7", "space_group": "Cm", "share_of_atoms": 0.571, "formation_energy_eV_per_atom": -1.094, "structure_is_from": "the Materials Project"}, {"formula": "Ta3SCl7", "space_group": "Cm", "share_of_atoms": 0.429, "formation_energy_eV_per_atom": -1.573, "structure_is_by_analogy": true}], "energy_above_that_mixture_meV_per_atom": -6}, "structure": {"cell": {"a": 6.987, "c": 6.19}, "sites": [["Ta", "3d", 0.1341, 0.8659, 0], ["S", "1a", 0, 0, 0.2833], ["Br", "1b", "1/3", "2/3", 0.7678], ["Br", "3d", 0.5024, 0.4976, 0.2316], ["Cl", "3d", 0.8345, 0.1655, 0.7485]], "relaxed_in": "r²SCAN+rVV10", "before_relaxation": {"source": "a calculated one, made by putting other elements into a structure from the Materials Project or the Crystallography Open Database and relaxing it with the learned potential PET-OMat", "space_group": "P3m1", "cell": {"a": 7.09, "c": 6.752}, "sites": [["Ta", "3d", 0.1339, 0.8661, 0], ["S", "1a", 0, 0, 0.2592], ["Br", "1b", "1/3", "2/3", 0.7886], ["Br", "3d", 0.5017, 0.4983, 0.2106], ["Cl", "3d", 0.8386, 0.1614, 0.765]]}}, "notes_on_the_results": {"notes": ["Through its 1 S, 3 Br and 2 Cl, Ta shares edges with 4 Ta.", "The strongest bonds, judged by their lengths, form layers, and the shortest contact between those is S–Cl at 3.51 Å.", "No lower state came from starting with parallel or opposed spins.", "The band gap is direct, at M."]}, "run_times": {"relaxation_and_ground_state": ["The learned potential PET-MAD, first guess at the structure, which DFT may not use (11 atoms): 11 s on 4 vCPUs (Intel Xeon).", "r²SCAN+rVV10 single point, 4 runs (11 atoms): from 8 s (36 k-points, light settings) to 22 s (48 k-points, spin-polarised) on 4 vCPUs (Intel Xeon), summing to 63 s.", "r²SCAN+rVV10 relaxation (11 atoms, 48 k-points, 7 steps): 43 s on 4 vCPUs (Intel Xeon).", "r²SCAN+rVV10 relaxation (11 atoms, 162 k-points, 2 steps): 8 s on 16 vCPUs (Intel Xeon).", "r²SCAN+rVV10 single point with band energies, 2 runs (11 atoms, 48 k-points): 11 s (bands at 55 k-points) and 12 s (bands at 49 k-points) on 16 vCPUs (Intel Xeon).", "r²SCAN+rVV10 single point with band energies (11 atoms, 48 k-points, bands at 19 k-points): 27 s on 4 vCPUs (Intel Xeon).", "r²SCAN+rVV10+SOC single point with band energies (11 atoms, 36 k-points, bands at 7 k-points): 9 s on 16 vCPUs (Intel Xeon).", "Together these used 20 vCPU-minutes."]}}